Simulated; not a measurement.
{"property": "XPS core-level shifts at a defect", "host": "wurtzite GaN", "formula": "GaN", "space_group": "P6_3mc", "defect": "As on a site of N next to P on a site of N", "symbol": "As_N–P_N(0)", "charge": 0, "series": ["Core-level shifts of As in wurtzite GaN", "Core-level shifts of P in wurtzite GaN", "Core-level shifts of the host's atoms around a guest on a site of N next to P on a site of N in wurtzite GaN"], "method": "Every value is calculated by DFT, and not measured, in the plane-wave PAW program VASP 6.6.1. The cell has 156 sites, on a lattice from r²SCAN in our DFT code, with one mean-value k-point, a cutoff of 410 eV, a finer grid for the density than usual and the PAW files As_GW, Ga_d_GW, N and P_GW. The start is the lowest state of this charge in an earlier search of many sites, shapes and spins, in r²SCAN and HSE06. Its relaxation is in the meta-GGA r²SCAN, as a closed shell. That state's bonds, charges and core levels are used to choose at most three atoms, within 5.5 Å of the defect. On that structure, r²SCAN, the screened hybrid HSE06 and the GGA PBEsol give each one's binding energy as the difference of two total energies (ΔSCF), without and with a whole core hole. Its electron leaves the cell, the valence electrons relax, and the atoms and the other core electrons are held. The hole has no spin, and there is no spin–orbit coupling. Such an energy holds a constant of the PAW file, so only its shift is given, from a reference in the same supercell. Our own code aligns each cell with the perfect one by its far atoms' core levels, and takes out the potential of a charged defect's images, as Kumagai and Oba's point charges (Phys. Rev. B 89, 195205) in the crystal's calculated static permittivity. Bader charges are from critic2, with the smooth valence density summed in the whole density's basins, so they can differ from all-electron ones. The warm-ups start from neutral atoms' density, which in a charged cell draws a harmless warning from VASP's mixer (BRMIX).", "definitions": "A positive shift is to a higher binding energy. It's that between two peaks of one sample, with one Fermi level, in the limit of few defects. A defect that moves the Fermi level also moves all the peaks together, which isn't counted. A charged defect's own potential is counted, with no screening by free carriers or by a nearby defect of the other sign. The initial-state part is from the Kohn–Sham core level in the ground state, and the screening part is the rest, which is negative where the electrons screen the hole better than at the reference. The final state is the one that an SCF with a closed shell reached, and there are no satellites, widths or intensities. Few atoms lie beside a dilute defect, so a shift doesn't show that its peak could be seen. A small v is a vacancy.", "lab_check": "This method missed its lab check, whose mark was a mean miss of 25%. On 36 shifts of a host's atom with one or two known bonds changed, r²SCAN's mean miss was 0.63 eV, or 56% of the measured shifts' mean size (59% in HSE06 and 52% in PBEsol). Of the 34 that were measured at 0.3 eV or more, it gave 33 the right sign and 1 almost no shift, but it gave the smaller shift of Si–H in silicon the wrong sign. All are lines of O, C, Si, Ge or As, so no metal's line was checked, and none was measured at a lone defect in a bulk crystal. They are of the same bond at a surface, at an interface or in a film, where its strain, screening and charge differ. Our shift was too large in 13 of the 14 where our defect was charged (mostly O–H), and too small in 15 of the 22 where it was neutral. On 6 shifts between two forms of a guest, mostly in heavily doped or implanted samples, r²SCAN's mean miss was 2.55 eV (89%), with every sign right. Most of that miss is from two shifts in SiO₂ between forms of opposite charge, which it made about 2.5 times too large.", "known_error": "In our tests in r²SCAN, a cell about twice as large moved 35 shifts at 16 charged defects by a mean 0.02 eV (1.5% of their mean size) and at most 0.08, and 12 shifts at 6 neutral ones by a mean 0.04 eV (6%) and at most 0.15, at a deep defect in silicon. A cutoff of 600 eV with harder PAW files for the light elements moved 20 shifts by a mean 0.01 eV (0.7%). Like atoms' core levels in the perfect cells differ by up to 0.04 eV, and mostly by under 0.01, so a shift of under 0.1 eV means little. Searching 61 defects again, with three times the random moves, found a lower state at 7 of their 183 stable charges (4%).", "notes": ["This PAW file for As freezes the shallow 3d shell that holds the hole, which can put its shifts off, above all beside O or F. ", "In our tests on a few gas molecules, the frozen core of this PAW file for P made P 2p shifts about 8% larger than all-electron ΔSCF's in PySCF."], "lines": [{"line": "As 3d", "atom": "As1", "which": "the defect's own As", "neighbours_in_r²SCAN": "4 Ga at 2.24 to 2.27 Å", "Bader_charge_in_r²SCAN_e": -0.93, "against": "the line of As_Ga(+2) in the same crystal", "shift_eV": {"r²SCAN": -5.09, "HSE06": -5.17, "PBEsol": -4.72}, "agreement_between_methods": "The three methods agree on the sign. They span 0.45 eV, or 9% of their mean size.", "parts_in_r²SCAN_eV": {"initial_state": -5.14, "screening": 0.05}, "alignment_and_images_included_in_r²SCAN_eV": -0.55, "reference_sites_in_r²SCAN": [{"neighbours": "4 N at 1.83 to 1.84 Å", "Bader_charge_e": 2.1}]}, {"line": "P 2p", "atom": "P2", "which": "the defect's own P", "neighbours_in_r²SCAN": "4 Ga at 2.19 to 2.21 Å", "Bader_charge_in_r²SCAN_e": -1.03, "against": "the line of P_Ga(+2) in the same crystal", "shift_eV": {"r²SCAN": -6.15, "HSE06": -6.31, "PBEsol": -5.73}, "agreement_between_methods": "The three methods agree on the sign. They span 0.58 eV, or 10% of their mean size.", "parts_in_r²SCAN_eV": {"initial_state": -5.67, "screening": -0.48}, "alignment_and_images_included_in_r²SCAN_eV": -0.53, "reference_sites_in_r²SCAN": [{"neighbours": "4 N at 1.69 to 1.70 Å", "Bader_charge_e": 3.33}]}, {"line": "Ga 2p", "atom": "Ga4", "which": "the Ga whose bonds the defect changes most, or one of several such, which is on or near a site of its own, 2.2 Å from the nearest part of the defect", "neighbours_in_r²SCAN": "2 N at 1.91 Å, 1 P at 2.20 Å and 1 As at 2.25 Å", "Bader_charge_in_r²SCAN_e": 1.21, "against": "the line of Ga in the perfect crystal", "shift_eV": {"r²SCAN": -0.31, "HSE06": -0.33, "PBEsol": -0.28}, "agreement_between_methods": "The three methods agree on the sign. They span 0.05 eV, or 16% of their mean size.", "parts_in_r²SCAN_eV": {"initial_state": 0.16, "screening": -0.47}, "alignment_and_images_included_in_r²SCAN_eV": 0.13, "reference_sites_in_r²SCAN": [{"neighbours": "4 N at 1.95 Å", "Bader_charge_e": 1.61}]}], "structure_in_r²SCAN": {"shape": "One As lies on a 4-fold site of N, with 4 Ga at 2.24 to 2.27 Å. One P lies on a 4-fold site of N, with 4 Ga at 2.19 to 2.21 Å. Those two atoms are 3.29 Å apart.", "largest_force_eV_per_Å": 0.02, "triplet_above_the_closed_shell_at_this_structure_and_k_point_eV": 2.67, "nearest_and_most_shifted_atoms": {"columns": "atom, x, y and z (Å from the defect's middle), Bader charge (e), and initial-state shift (eV; As 3d, Ga 2p, N 1s and P 2p) from its own site in the perfect crystal, or for one of the defect's own atoms from its reference", "rows": ["As1 -1.646 -0.001 -0.009 -0.93 -5.14", "P2 1.646 0.002 0.009 -1.03 -5.67", "Ga3 3.422 1.033 0.757 +1.43 +0.08", "Ga4 0.033 1.208 0.887 +1.21 +0.16", "Ga5 1.559 -2.072 0.760 +1.44 +0.12", "Ga6 1.572 0.014 -2.203 +1.45 +0.10", "Ga7 -3.473 1.046 0.764 +1.40 +0.09", "Ga8 -1.600 -2.118 0.777 +1.42 +0.14", "Ga9 -1.604 0.011 -2.274 +1.44 +0.12", "N10 3.192 -2.826 0.031 -1.61 -0.02", "N11 3.216 0.943 -2.646 -1.61 -0.05", "N12 3.233 2.824 0.034 -1.61 +0.01", "N13 4.886 0.005 0.027 -1.61 -0.06", "N14 3.216 0.941 2.688 -1.61 +0.01", "N15 1.564 -1.876 -2.638 -1.61 -0.01", "N16 -3.239 -2.832 0.023 -1.61 +0.00", "Ga17 1.600 -0.012 3.262 +1.63 +0.11", "Ga18 -1.635 -0.010 3.251 +1.63 +0.13"]}, "references": {"As_Ga(+2)": "One As lies on a 4-fold site of Ga, with 4 N at 1.83 to 1.84 Å.", "P_Ga(+2)": "One P lies on a 4-fold site of Ga, with 4 N at 1.69 to 1.70 Å."}, "primitive_cell_Å": ["3.1839 0.0000 0.0000", "-1.5920 2.7574 0.0000", "0.0000 0.0000 5.1846"], "supercell_matrix": [[3, -1, 1], [-2, -3, 2], [1, -2, -2]], "nearest_image_Å": 12.6}, "run_times": ["r²SCAN relaxation in VASP, with core levels and a triplet's single point, 3 runs (156 atoms): 820 to 1,359 s each on 16 vCPUs (AMD EPYC, Intel Xeon).", "r²SCAN relaxation of the perfect cell in VASP, with core levels (156 atoms): 701 s on 16 vCPUs (AMD EPYC).", "r²SCAN single point in VASP, and its Bader charges in critic2, 4 runs (156 atoms): 484 to 744 s each on 16 vCPUs (AMD EPYC, Intel Xeon).", "r²SCAN single points without a core hole and with each, in VASP, from a semilocal warm-up, 5 runs (156 atoms): 570 to 2,822 s each on 16 vCPUs (AMD EPYC).", "HSE06 single point without a core hole, in VASP, from a semilocal warm-up, 4 runs (156 atoms): 2,065 to 3,015 s each on 16 vCPUs (AMD EPYC, Intel Xeon).", "HSE06 single point with a core hole, in VASP, from a semilocal warm-up, 7 runs (156 atoms): 1,604 to 3,425 s each on 16 vCPUs (AMD EPYC, Intel Xeon).", "PBEsol single points without a core hole and with each, in VASP, from a semilocal warm-up, 5 runs (156 atoms): 443 to 1,112 s each on 16 vCPUs (AMD EPYC).", "PBEsol single point without a core hole, in VASP, from a semilocal warm-up (156 atoms): 181 s on 16 vCPUs (Intel Xeon)."]}